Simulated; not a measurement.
{"formula": "Rb3CaPu2S6", "space_group": "C2/m", "property": "relaxed structure and formation energy", "method": {"name": "r²SCAN+rVV10", "program": "dft", "known_error": "On compounds of Pa to Cm in our tests, with or without rVV10, it missed over 50 measured formation enthalpies by 0.07 to 0.08 eV per atom and 147 volumes by 2.2% on average."}, "notes": ["A learned potential took the relaxation's first steps, and DFT finished it. No distortion of lower symmetry was looked for, except any that an order of spins or orbitals brings, so the crystal may be unstable against one.", "The values with spin–orbit coupling rest on a further run, with no atom moved and the spins started along c. All the others leave it out. With Pa to Cm we haven't tested the coupling's effect on the formation energy against measurement, and it can differ much between functionals and between programs.", "The hull is built from a list of measured and predicted phases of these elements, in the same method. Most of those were relaxed by a learned potential and then loosely by DFT, which in a few left the potential's cell as it was.", "In our tests the cohesive energies of Th to Cm missed by up to 1 eV per atom.", "The density takes Pu's mass number as 244.", "The states at the Fermi level are averaged over about 0.1 eV.", "A label such as Rb1 counts that element's sites, in the structure's order.", "The formation energy is relative to bcc Rb, fcc Ca, distorted δ-Pu (not its usual form, antiferromagnetic in r²SCAN+rVV10, unlike the real metal) and orthorhombic S₈.", "Our list of phases has no other structure of this formula, so none was compared.", "A partly filled 5f shell has several states in r²SCAN, and a calculation can end in one that is up to 0.1 eV per atom above the lowest, with another gap and another ranking of the magnetic orders.", "The moments on plutonium are the spins alone, without the orbital moment, which opposes the spin and is usually as large or larger. The real moments on plutonium, and their order, may be quite different, or they may vanish. With five 5f electrons plutonium's real moment is about 1 μB at most, and with six it is zero, so a larger spin here doesn't mean a larger real moment.", "Plutonium has no stable isotope, so this crystal is radioactive.", "r²SCAN+rVV10 can give a metal moments that are too large, or that the real one lacks, and can choose the wrong order."], "caution": "Some of these results are doubtful; see the notes after them.", "values": {"formation_energy_eV_per_atom": -1.937, "energy_above_hull_meV_per_atom": 0, "cohesive_energy_eV_per_atom": 4.48, "band_gap_eV": 0.0, "states_at_fermi_level_per_eV_per_atom": 0.52, "unenhanced_sommerfeld_coefficient_mJ_per_K2_per_mol_of_atoms": 1.22, "density_g_per_cm3": 4.86, "volume_Å3_per_atom": 27.82, "magnetic_order": "ferromagnetic", "kind_of_order_is_decided_in_this_method": false, "net_moment_μB_per_formula_unit": 9.0, "formation_energy_with_spin_orbit_eV_per_atom": -1.941, "band_gap_with_spin_orbit_eV": 0.0, "states_at_fermi_level_with_spin_orbit_per_eV_per_atom": 0.56, "dimensions_of_bonding": 3, "is_polar": false, "nearest_neighbours_Å": {"Pu–S": 2.76, "Ca–S": 2.86, "Rb–S": 3.27}, "neighbours": {"Rb1": "6 S (2 at 3.27 and 4 at 3.34 Å) [RbS₆ octahedron, angles 75 to 105°]", "Rb2": "6 S (2 at 3.29, 2 at 3.33 and 2 at 3.34 Å) [RbS₆ octahedron, angles 75 to 106°]", "Ca": "6 S (2 at 2.86 and 4 at 2.87 Å) [CaS₆ octahedron, angles 84 to 96°]", "Pu": "6 S (4 at 2.76 and 2 at 2.77 Å) [PuS₆ octahedron, angles 83 to 95°]", "S1": "2 Pu at 2.76 Å, 1 Ca at 2.86 Å and 3 Rb (1 at 3.27 and 2 at 3.33 Å)", "S2": "2 Pu at 2.76 and 2.77 Å, 1 Ca at 2.87 Å and 3 Rb (1 at 3.29 and 2 at 3.34 Å)"}, "lowest_mixture_of_other_formulas": [{"formula": "Rb2PuS3", "space_group": "C2/m", "share_of_atoms": 0.5, "formation_energy_eV_per_atom": -1.693, "structure_is_from": "Alexandria"}, {"formula": "RbPuS2", "space_group": "R-3m", "share_of_atoms": 0.333, "formation_energy_eV_per_atom": -1.953, "structure_is_by_analogy": true}, {"formula": "CaS", "space_group": "Fm-3m", "share_of_atoms": 0.167, "formation_energy_eV_per_atom": -2.485, "structure_is_from": "the Materials Project"}], "energy_above_that_mixture_meV_per_atom": -25}, "structure": {"cell": {"a": 7.112, "b": 12.396, "c": 7.945, "beta": 107.59}, "sites": [["Rb", "2a", 0, 0, 0], ["Rb", "4g", 0, 0.338, 0], ["Ca", "2d", 0, 0.5, 0.5], ["Pu", "4h", 0, 0.1672, 0.5], ["S", "4i", 0.2185, 0, 0.6922], ["S", "8j", 0.237, 0.3279, 0.6953]], "relaxed_in": "r²SCAN+rVV10", "before_relaxation": {"source": "a calculated one from the Alexandria database", "space_group": "C2/m", "cell": {"a": 7.166, "b": 12.411, "c": 8.002, "beta": 107.37}, "sites": [["Rb", "2a", 0, 0, 0], ["Rb", "4g", 0, 0.3372, 0], ["Ca", "2d", 0, 0.5, 0.5], ["Pu", "4h", 0, 0.1669, 0.5], ["S", "4i", 0.2159, 0, 0.6896], ["S", "8j", 0.2376, 0.3261, 0.6909]]}}, "notes_on_the_results": {"notes": ["Through its 6 S, Ca shares edges with 6 Pu. Through its 6 S, Pu shares edges with 3 Ca and 3 Pu. That count leaves out Rb.", "The magnetic order is undecided, since an order that lay near or below parallel spins in rougher runs has no final run on this structure.", "A distortion to a lower symmetry strains the crystal by up to 0.7% and shifts atoms by up to 0.02 Å, which is averaged out in the structure that is given.", "Any gap is under 0.05 eV. Its Fermi level lies less than 0.1 eV above a gap of about 0.6 eV, with 1 electron between them for every 12 atoms. r²SCAN puts the filled 5f levels of plutonium too high and the empty ones too low, which can close a gap, and then makes its magnetic order unreliable."]}, "run_times": {"relaxation_and_ground_state": ["The learned potential PET-OMat, first guess at the structure, which DFT may not use (12 atoms): 9 s on 4 vCPUs (Intel Xeon).", "r²SCAN+rVV10 single point (12 atoms, 30 k-points, spin-polarised): 2.1 min on 4 vCPUs (Intel Xeon).", "r²SCAN+rVV10 single point, 21 runs (spin-polarised): from 33 s (24 atoms, 80 k-points, light settings) to 8.4 min (24 atoms, 160 k-points) on 16 vCPUs, summing to 42 min.", "r²SCAN+rVV10 relaxation, 5 runs (spin-polarised): from 96 s (12 atoms, 135 k-points, 6 steps) to 16 min (24 atoms, 72 k-points, 5 steps) on 16 vCPUs, summing to 33 min.", "r²SCAN+rVV10 single point with band energies, 2 runs (12 atoms, 294 k-points, spin-polarised): 2.1 min (bands at 29 k-points) and 3.2 min (bands at 405 k-points) on 16 vCPUs.", "r²SCAN+rVV10 single point with density of states (12 atoms, 60 k-points, 480-point k-mesh for the density of states, spin-polarised): 81 s on 16 vCPUs (Intel Xeon).", "r²SCAN+rVV10+SOC single point with density of states (12 atoms, 60 k-points, 480-point k-mesh for the density of states): 13 min on 16 vCPUs (Intel Xeon).", "Together these used 25 vCPU-hours."]}}